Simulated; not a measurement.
{"formula": "ScRuZn", "space_group": "Imma", "property": "relaxed structure and formation energy", "method": {"name": "r²SCAN", "program": "dft", "known_error": "On alloys and other crystals with few anions or none in our tests, it missed measured formation enthalpies by 0.05 eV per atom and volumes by 1.5% on average. Its competing phases and elements may have used any of our builds. Put on one zero, their energies agreed within 0.13 meV per atom in nine of ten, but about one magnetic run in fifty ended in another state."}, "notes": ["A learned potential took the relaxation's first steps, and DFT finished it. No distortion of lower symmetry was looked for, except any that an order of spins or orbitals brings, so the crystal may be unstable against one.", "The hull is built from a list of measured and predicted phases of these elements, in the same method. Most of those were relaxed by a learned potential and then loosely by DFT, which in a few left the potential's cell as it was.", "In our tests the cohesive energies of 22 transition metals missed by 0.4 eV per atom on average, and a compound carries its elements' errors in proportion.", "The states at the Fermi level are averaged over about 0.1 eV.", "The formation energy is relative to hcp Sc (ferromagnetic in r²SCAN, unlike the real metal; the moments lower that metal by about 40 meV per Sc atom), hcp Ru and hcp Zn.", "Our list of phases has no other structure of this formula, so none was compared.", "The calculation leaves out spin–orbit coupling, which is strong on Ru, and can change or remove the moments, and with them the order and any gap."], "caution": "Some of these results are doubtful; see the notes after them.", "values": {"formation_energy_eV_per_atom": -0.431, "energy_above_hull_meV_per_atom": 51, "cohesive_energy_eV_per_atom": 4.36, "band_gap_eV": 0.0, "states_at_fermi_level_per_eV_per_atom": 0.73, "unenhanced_sommerfeld_coefficient_mJ_per_K2_per_mol_of_atoms": 1.72, "density_g_per_cm3": 7.26, "volume_Å3_per_atom": 16.12, "magnetic_order": "ferromagnetic", "kind_of_order_is_decided_in_this_method": false, "net_moment_μB_per_formula_unit": 0.42, "dimensions_of_bonding": 3, "is_polar": false, "nearest_neighbours_Å": {"Zn–Zn": 2.5, "Ru–Zn": 2.58, "Sc–Ru": 2.99}, "neighbours": {"Sc": "6 Ru (4 at 2.99 and 2 at 3.01 Å), 4 Sc (2 at 3.04 and 2 at 3.27 Å) and 6 Zn (4 at 3.05 and 2 at 3.06 Å)", "Ru": "4 Zn at 2.58 Å, 2 Ru at 2.64 Å and 6 Sc (4 at 2.99 and 2 at 3.01 Å) [icosahedron]", "Zn": "2 Zn at 2.50 Å, 4 Ru at 2.58 Å and 6 Sc (4 at 3.05 and 2 at 3.06 Å) [icosahedron]"}, "lowest_mixture_of_other_formulas": [{"formula": "ScRuZn2", "space_group": "I4/mmm", "share_of_atoms": 0.615, "formation_energy_eV_per_atom": -0.438, "structure_is_from": "Alexandria"}, {"formula": "Sc6Ru5Zn", "space_group": "Immm", "share_of_atoms": 0.308, "formation_energy_eV_per_atom": -0.591, "structure_is_from": "Alexandria"}, {"formula": "ScRu2", "space_group": "P6_3/mmc", "share_of_atoms": 0.077, "formation_energy_eV_per_atom": -0.404, "structure_is_from": "the Materials Project"}], "energy_above_that_mixture_meV_per_atom": 51}, "structure": {"cell": {"a": 4.996, "b": 5.286, "c": 7.323}, "sites": [["Sc", "4e", 0, 0.25, 0.6312], ["Ru", "4a", 0, 0, 0], ["Zn", "4c", 0.25, 0.25, 0.25]], "relaxed_in": "r²SCAN", "before_relaxation": {"source": "a calculated one from the Alexandria database", "space_group": "Imma", "cell": {"a": 5.058, "b": 5.295, "c": 7.372}, "sites": [["Sc", "4e", 0, 0.25, 0.632], ["Ru", "4a", 0, 0, 0], ["Zn", "4c", 0.25, 0.25, 0.25]]}}, "notes_on_the_results": {"notes": ["The magnetic order is undecided, since the lowest states are too close to rank with confidence. DFT often gives a metal weak moments that the real one lacks, so this one's may not be real."]}, "run_times": {"relaxation_and_ground_state": ["The learned potential PET-MAD, first guess at the structure, which DFT may not use (6 atoms): 12 s on 4 vCPUs (AMD EPYC).", "r²SCAN single point, 14 runs: from 5 s (6 atoms, 7×7×7 k-mesh, light settings) to 18 s (12 atoms, 192 k-points, spin-polarised, light settings) on 4 vCPUs, summing to 2.9 min.", "r²SCAN single point, 5 runs (spin-polarised): from 12 s (6 atoms, 10×10×10 k-mesh) to 22 s (12 atoms, 500 k-points) on 16 vCPUs (AMD EPYC), summing to 83 s.", "r²SCAN relaxation (6 atoms, 384 k-points, 8 steps): 17 s on 4 vCPUs (AMD EPYC).", "r²SCAN relaxation, 3 runs (spin-polarised): from 14 s (6 atoms, 384 k-points, 6 steps) to 85 s (12 atoms, 500 k-points, 8 steps) on 16 vCPUs (AMD EPYC), summing to 2.6 min.", "r²SCAN single point, 3 runs (spin-polarised, light settings): from 57 s (6 atoms, 7×7×7 k-mesh) to 1.7 min (12 atoms, 192 k-points) on 4 vCPUs, summing to 3.7 min.", "r²SCAN single point, 5 runs (spin-polarised, light settings): from 22 s (12 atoms, 192 k-points) to 48 s (24 atoms, 96 k-points) on 16 vCPUs, summing to 3.2 min.", "r²SCAN single point with band energies (6 atoms, 10×10×10 k-mesh, bands at 371 k-points, spin-polarised): 14 s on 16 vCPUs (AMD EPYC).", "Together these used 2.4 vCPU-hours."]}}